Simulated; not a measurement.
{"formula": "CaLaCo2Ge4", "space_group": "Amm2", "property": "surface energy and work function", "of": {"face": "(1 0 0)", "terminations": ["CaCoGe2, with LaCoGe2 at 2.08 Å beneath it as cut", "LaCoGe2, with CaCoGe2 at 2.08 Å beneath it as cut"]}, "method": {"name": "r²SCAN on a slab", "program": "dft"}, "notes": ["The cut breaks 8.3 Ca–Ge (3.14 to 3.16 Å), 8.3 La–Ge (3.17 to 3.20 Å), 5.5 Ca–Co (3.24 to 3.25 Å), 5.5 Co–Ge (2.35 to 2.40 Å), 5.5 La–Co (3.21 to 3.22 Å) and 2.8 Ge–Ge (2.57 Å) bonds per nm², for the two new faces together.", "The slab's two sides differ, so its energy and stress are their means, and any pair of numbers is in the order of the terminations.", "The slab is bare and stoichiometric. A learned potential (PET-OMat) chose its cut and starting positions, from which r²SCAN relaxed it, with its middle held.", "The remaining notes are on the crystal's structure and ground state.", "r²SCAN puts the magnetic metals Cr, Fe and Co too low in energy beside many of their compounds, so one that has been made can seem unstable, most of all where that element is among its competing phases."], "caution": "Some of these results are doubtful; see the notes after them.", "values": {"mean_surface_energy_J_per_m2": null, "work_function_eV": null}, "structure": {"cell": {"a": 4.159, "b": 4.301, "c": 16.799}, "sites": [["Ca", "2a", 0, 0, 0], ["La", "2b", 0.5, 0, 0.2178], ["Co", "2a", 0, 0, 0.7882], ["Co", "2b", 0.5, 0, 0.4252], ["Ge", "2a", 0, 0, 0.3601], ["Ge", "2a", 0, 0, 0.6503], ["Ge", "2b", 0.5, 0, 0.5605], ["Ge", "2b", 0.5, 0, 0.8599]], "relaxed_in": "r²SCAN", "starting_structure": "a calculated one from the Open Quantum Materials Database", "slab": {"atoms": 48, "thickness_A": 12.5, "surface_cell": {"a": 8.67, "b": 8.6, "gamma": 104.3}}}, "ground_state": {"method": "r²SCAN", "program": "dft", "energy_above_hull_meV_per_atom": 34, "magnetic_order": "antiferromagnetic"}, "notes_on_the_results": {"notes": ["The slab, or the cell that it's set against, may not have kept the crystal's state of spins and orbitals. So its figures are unreliable, and none is given as a value.", "The remaining notes are on the crystal's structure and ground state.", "Only some starts reach its moments, and DFT often gives such a metal moments that the real one lacks, so this one's may not be real."], "on_the_method": {"known_error": "None applies, since it gives no value."}}, "run_times": {"this_property": ["The learned potential PET-OMat, first guess at the structure, which DFT may not use (16 atoms): 9 s on 4 vCPUs (AMD EPYC).", "The learned potential PET-OMat, screening and relaxations of candidate slabs, 3 runs (at most 96 atoms): from 66 s (1 face) to 3.6 min (12 faces) on 16 vCPUs, summing to 6.0 min.", "r²SCAN relaxation in a fixed cell, 4 runs (spin-polarised, cell with vacuum): from 2.6 min (32 atoms, 49 k-points, 4 steps) to 22 min (32 atoms, 49 k-points, 5 steps) on 16 vCPUs, summing to 50 min.", "r²SCAN single point, 7 runs (spin-polarised): from 1.9 min (16 atoms, 800 k-points) to 15 min (48 atoms, 49 k-points, cell with vacuum) on 16 vCPUs, summing to 48 min.", "Together these used 28 vCPU-hours.", "These runs were for 4 cuts of its faces together."]}}